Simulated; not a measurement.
{"formula": "K2Cd(SeO3)2", "space_group": "R-3m", "property": "point defect", "of": {"defect": "In on Cd's site"}, "method": {"name": "r²SCAN supercell at one k-point, searched from several starting structures in PBEsol, corrected for its size, and set against HSE06's band edges", "program": "VASP 6.6.1, with our DFT code for the band edges and the permittivity, and pydefect 0.10.1 for the correction"}, "notes": ["Charges from +1 to −1 were calculated, in a supercell of 66 atoms whose images lie 10.7 Å apart. There, at one mean-value k-point, away from Γ, VASP relaxed ten defect structures with PBEsol, and then, with r²SCAN, the best at each charge that the defect held. A relaxation stops, often at its first step in the second functional, once it is predicted to gain under 4 meV more in the first or 8 meV in the second, and that gain is counted. One that runs out of steps may have up to 50 meV left. The size correction (after Kumagai and Oba) uses a static permittivity of 5.0 to 10.4 by axis.", "The remaining notes are on the crystal's structure and ground state.", "The gap in r²SCAN is typically 20 to 30% too narrow, by our tests."], "caution": "Some of these results are doubtful; see the notes after them.", "structure": {"cell": {"a": 5.699, "c": 18.914}, "sites": [["K", "6c", 0, 0, 0.196], ["Cd", "3a", 0, 0, 0], ["Se", "6c", 0, 0, 0.3762], ["O", "18h", 0.1561, 0.8439, 0.5861]], "relaxed_in": "r²SCAN", "starting_structure": "a measured one from the Crystallography Open Database"}, "values": {"host_band_gap_eV": 5.47, "stable_charges": [1], "further_charges_may_be_stable": true, "transition_levels": [], "formation_energy_with_fermi_level_at_valence_band_top_eV": {"+1": -2.34}, "formation_energy_with_fermi_level_in_mid_gap_eV": 0.4, "growth_for_these_energies": {"favours_the_defect": "most", "chemical_potentials_from_elements_at_0_K_eV": {"In": -2.44, "Cd": -1.51}, "in_equilibrium_with": ["solid K₂SeO₃ (structure by analogy)", "solid CdSe from the Materials Project", "solid In₂O₃ from the Materials Project", "solid KIn(SeO₃)₂"]}}, "ground_state": {"method": "r²SCAN", "program": "our DFT code", "energy_above_hull_meV_per_atom": 0, "magnetic_order": "none"}, "notes_on_the_results": {"notes": ["Aligned by the mean electrostatic potential, HSE06's valence-band top lies 0.63 eV below r²SCAN's, and its conduction-band bottom 0.37 eV above r²SCAN's, whose gap is 4.46 eV with the supercell's settings. Unless it is said below, a deep level stays put while those edges move, so its depth changes by that edge's shift.", "At a charge of +1, it has 6 O at 2.18 Å, where Cd had 6 O at 2.32 Å. At a charge of −1, it has 6 O at 2.48 to 2.84 Å, where Cd had 6 O at 2.32 Å.", "The following capture's numbers are only for information, and aren't settled, since the energy of one of its two charges isn't. At a charge of −1 the defect can capture a hole from the valence-band top, which frees 3.58 eV. The atoms then move, by 5.3 amu^½ Å in mass-weighted distance, and give 1.48 eV to phonons, so the emission peaks at 2.09 eV. Of that relaxation, 0.39 eV is the correction for the cell's size, mostly for the ions' polarisation beyond it. The motion and its forces are only those within the cell. By the forces that set off that motion, the phonons' mean energy is 40 meV, and so the Huang–Rhys factor is 37. That makes the band 0.57 eV wide at half its height in the cold, and 0.71 eV at 300 K. The two states' parabolas cross 0.74 eV up, which is the classical barrier to capture without light. Any error in HSE06's gap passes into these energies. This capture is at the level (0/−1), 3.58 eV above the valence-band top and 1.89 eV below the conduction-band bottom. That isn't among the levels above, since the state at a charge of 0 misses being stable by 0.43 eV where it comes nearest. In that state, with one unpaired electron and 45% of the atoms' spin on one In, it has 6 O at 2.37 Å, where Cd had 6 O at 2.32 Å.", "At a charge of −1, but for the move of the conduction-band bottom to HSE06's, electrons are bound hardly more deeply than in the perfect crystal, if at all, and may lie on the host. So that charge isn't counted. Whether a charge more negative than +1 is stable isn't known, since that turns on an energy that this method can't give.", "These numbers aren't settled, and are only for information. With the Fermi level at the valence-band top, the formation energy came out at 2.10 eV at a charge of 0 and 5.67 eV at −1. Counted from the valence-band top, the runs put the level (+1/−1) at 4.00 eV.", "O₂ is taken as no richer than at 1000 K and 1 bar, and all else is at 0 K. With the Fermi level less than 2.34 eV above the valence-band top its energy is below zero, so it would form until it had pushed the Fermi level back.", "Only the nearest neighbours are listed, so longer bonds may be left out. HSE06 often makes so wide a gap too narrow, by a few tenths of an eV or, in the widest, by over 2 eV, so levels may lie further from one edge or both than is given, and one just inside the true gap may be missed. The edges' error also passes into the formation energies of charged states, and of those with a shallow or localised carrier."], "on_the_method": {"known_error": "Twenty donors' levels were 0.15 eV from measured ones on average, but the seven deeper than 0.1 eV were 0.4 off and the worst 1.4; formation energies were 0.5 eV off for Schottky and Frenkel pairs, nearly all in halides, and a like calculation of neutral oxygen vacancies was 0.8 eV off."}}, "run_times": {"this_property": ["Our DFT code, r²SCAN single point (11 atoms, 4×4×4 k-mesh): 6 s on 4 vCPUs (Intel Xeon).", "Our DFT code, HSE06 single point with band energies (11 atoms, 36 k-points, bands at 3 k-points): 32 s on 16 vCPUs (Intel Xeon).", "Our DFT code, r²SCAN single point with band energies (11 atoms, 100 k-points, bands at 4 k-points): 9 s on 4 vCPUs (Intel Xeon).", "Our DFT code, r²SCAN DFPT Γ-point phonons, permittivity and Born charges with their ground state (11 atoms, 4×4×4 k-mesh, further k-points of its own for the field's response): 27 s on 16 vCPUs (Intel Xeon).", "pydefect, finite-size charge corrections, 10 runs: 2 to 3 s each on 4 vCPUs, summing to 21 s.", "Its runs, timed or not, include those on the perfect crystal, and any on an element, but not those behind its hull of competing phases."]}}